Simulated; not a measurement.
{"formula": "La2CuMnO6", "space_group": "C2/m", "property": "Bader charges", "method": {"name": "r²SCAN+U (U = 3 eV on Cu and 1.7 eV on Mn), with Bader's analysis of the density", "program": "our DFT code", "known_error": "In our tests on over 100 crystals, our DFT code's and VASP's mean charges of an element differed by 0.01 e in the median, and by about 0.3 e at most, in perchlorates, where our DFT code's match a calculation with all the electrons."}, "notes": ["A Bader charge is not an oxidation state: in a salt it's usually smaller, and in an alloy it also counts how the atoms share the space.", "Our own script averages the atoms' charges, and gives any maximum of the density on a bond between two like atoms of a non-metal or metalloid to those atoms.", "The remaining notes are on the crystal's structure and ground state.", "In our tests on ten oxides and oxychlorides of divalent Cu, the gap in r²SCAN with a U missed measured ones by 0.4 eV on average, and was from 1.0 too narrow to 0.4 too wide.", "r²SCAN+U can choose the wrong magnetic order, or give one to a crystal that really has none.", "Where Cu is beyond divalent, the gap and the moments can be false: r²SCAN with a U gave both to LaCuO₃, whose films are paramagnetic metals (Wang et al., arXiv:2504.07369, 2025).", "With a U, an order of the d orbitals can distort a crystal far more than it really does."], "values": {"mean_charges_e": {"La": 2.16, "Cu": 1.26, "Mn": 1.97, "O": -1.26}, "mean_basin_volumes_Å3": {"La": 17.4, "Cu": 8.2, "Mn": 6.5, "O": 11.4}}, "structure": {"cell": {"a": 9.734, "b": 5.372, "c": 5.44, "beta": 123.82}, "sites": [["La", "4i", 0.251, 0, 0.76], ["Cu", "2a", 0, 0, 0], ["Mn", "2d", 0, 0.5, 0.5], ["O", "4i", 0.2715, 0, 0.3453], ["O", "8j", 0.0423, 0.253, 0.7875]], "relaxed_in": "r²SCAN+U (U = 3 eV on Cu and 1.7 eV on Mn)", "starting_structure": "a calculated one from the Alexandria database"}, "ground_state": {"method": "r²SCAN+U", "program": "our DFT code", "energy_above_hull_meV_per_atom": 0, "magnetic_order": "antiferromagnetic"}, "notes_on_the_results": {"notes": ["The remaining notes are on the crystal's structure and ground state.", "The crystal's relaxation began in space group R-3 with 10 atoms in the primitive cell, and didn't keep that symmetry."]}, "run_times": {"this_property": ["Our DFT code, r²SCAN+U single point with Bader charges (20 atoms, 196 k-points, spin-polarised): 40 s on 16 vCPUs (AMD EPYC)."]}}